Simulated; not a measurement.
{"formula": "SrSe", "space_group": "R3m", "property": "relaxed structure and formation energy", "method": {"name": "r²SCAN+rVV10", "program": "dft"}, "notes": ["A learned potential took the relaxation's first steps, and DFT finished it. No distortion of lower symmetry was looked for, except any that an order of spins or orbitals brings, so the crystal may be unstable against one.", "The hull is built from a list of measured and predicted phases of these elements, in the same method. Most of those were relaxed by a learned potential and then loosely by DFT, which in a few left the potential's cell as it was.", "A label such as Sr1 counts that element's sites, in the structure's order.", "The formation energy is relative to fcc Sr (ferromagnetic in r²SCAN+rVV10, unlike the real metal; the moments lower that metal by about 8 meV per Sr atom) and trigonal Se.", "The gap in r²SCAN+rVV10 is typically 20 to 30% too narrow, by our tests."], "values": {"formation_energy_eV_per_atom": -2.287, "energy_above_hull_meV_per_atom": 101, "cohesive_energy_eV_per_atom": 4.61, "band_gap_eV": 2.68, "gap_is_direct": false, "least_direct_gap_eV": 3.13, "density_g_per_cm3": 4.51, "volume_Å3_per_atom": 30.65, "magnetic_order": "none", "dimensions_of_bonding": 3, "is_polar": true, "nearest_neighbours_Å": {"Sr–Se": 3.1}, "neighbours": {"Sr1": "6 Se (3 at 3.10 and 3 at 3.13 Å) [SrSe₆ octahedron]", "Sr2": "6 Se (3 at 3.13 and 3 at 3.17 Å) [SrSe₆ trigonal prism]", "Se1": "6 Sr (3 at 3.13 and 3 at 3.17 Å)", "Se2": "6 Sr (3 at 3.10 and 3 at 3.13 Å)"}, "shortest_distances_of_other_pairs_Å": {"Sr–Sr": 3.84}, "lowest_mixture_of_other_formulas": [{"formula": "Sr4Se3", "space_group": "R-3m", "share_of_atoms": 0.7, "formation_energy_eV_per_atom": -2.002, "structure_is_from": "Alexandria"}, {"formula": "SrSe2", "space_group": "I4/mcm", "share_of_atoms": 0.3, "formation_energy_eV_per_atom": -1.585, "structure_is_by_analogy": true}], "energy_above_that_mixture_meV_per_atom": -410}, "measured": ["Measured on SrSe (Fm-3m): band gap 3.81 eV (single crystal, optical spectra).", "Measured on SrSe (Fm-3m): cohesive energy 776 kJ/mol (heats of formation).", "Measured on SrSe (Fm-3m): cohesive energy 191 kcal/mol (298 K).", "Measured on SrSe (phase not stated): density 4.54 g/cm³ (cubic).", "Measured on SrSe (Fm-3m): density 4.54 g/cm³.", "Measured on SrSe (Fm-3m): formation enthalpy -385.8 kJ/mol (298 K).", "Measured on SrSe (Fm-3m): formation enthalpy -406 kJ/mol (298.15 K).", "Measured on SrSe (Fm-3m): smallest direct gap 4.47 eV (single crystal, optical spectra).", "Measured on SrSe (phase not stated): smallest direct gap 4.47 eV (2 K, at X).", "Measured on SrSe (Fm-3m): volume 30.23 Å³/atom (diffraction)."], "structure": {"cell": {"a": 4.324, "c": 22.713}, "sites": [["Sr", "3a", 0, 0, 0], ["Sr", "3a", 0, 0, 0.1693], ["Se", "3a", 0, 0, 0.4165], ["Se", "3a", 0, 0, 0.5859]], "relaxed_in": "r²SCAN+rVV10", "before_relaxation": {"source": "a calculated one from the Alexandria database", "space_group": "R3m", "cell": {"a": 4.368, "c": 22.874}, "sites": [["Sr", "3a", 0, 0, 0], ["Sr", "3a", 0, 0, 0.1693], ["Se", "3a", 0, 0, 0.4166], ["Se", "3a", 0, 0, 0.5857]]}}, "notes_on_the_results": {"notes": ["Through its 6 Se, each Sr shares a face with 1 Sr, edges with 9 Sr, and corners with 9 Sr (Sr–Se–Sr 133 to 179°).", "The crystal lies 101 meV per atom above another structure of this formula, a measured one (COD 9008729) in space group Fm-3m. That structure has a formation energy of −2.388 eV per atom and 30.2 Å³ per atom, and is listed with 2 atoms in its primitive cell. On its own mesh of k-points, that structure's gap is 2.6 eV in r²SCAN+rVV10.", "No moments survive from a start with parallel spins.", "The band gap is indirect, from Γ to the zone-boundary point k = (0, 0.5, 1). The least direct gap lies at Γ. Here k is in the reciprocal axes of the conventional cell."], "on_the_method": {"known_error": "On compounds with a large volume per atom in our tests, it missed measured formation enthalpies by 0.06 eV per atom and volumes by 1.7% on average. Its competing phases and elements may have used any of our builds. Put on one zero, their energies agreed within 0.13 meV per atom in nine of ten, but about one magnetic run in fifty ended in another state."}}, "run_times": {"relaxation_and_ground_state": ["The learned potential PET-MAD, first guess at the structure, which DFT may not use (4 atoms): 17 s on 4 vCPUs (AMD EPYC).", "r²SCAN+rVV10 single point, 2 runs (4 atoms): 10 s (392 k-points) and 11 s (81 k-points, spin-polarised) on 4 vCPUs (Intel Xeon).", "r²SCAN+rVV10 relaxation (4 atoms, 81 k-points, 4 steps): 7 s on 4 vCPUs (Intel Xeon).", "r²SCAN+rVV10 single point with band energies, 2 runs (4 atoms, 81 k-points): 6 s (bands at 8 k-points) and 10 s (bands at 68 k-points) on 4 vCPUs (Intel Xeon).", "Together these used 4.1 vCPU-minutes."]}}